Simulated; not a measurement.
{"material": "amorphous Ge₄₆Se₅₄", "nominal_atomic_percent": {"Ge": 46.0, "Se": 54.0}, "how_its_cells_were_made": "A learned potential (a NEP) cooled 6 melts of about 100 atoms (starting temperature 1200 K) at 0.7 K/ps, under 0.3 GPa, and another, PET-MAD, annealed them. VASP, in r²SCAN+rVV10 without spin, then relaxed each glass's atoms and volume at 0 K. The melts were cooled under a load, which was chosen to bring six trial glasses near their measured densities. So fast a quench leaves more disorder than a real glass has, and the composition may really crystallise or unmix.", "cells": 6, "density": {"method": "The volume that VASP's r²SCAN+rVV10 gave after the learned potential's quench.", "known_error": "It was about 4% under the measured density in 32 chalcogenide glasses and films.", "g_per_cm3": 4.67}, "thermal_conductivity": {"method": "Calculated by the harmonic theory of Allen and Feldman, in r²SCAN+rVV10 without spin, by our plane-wave PAW DFT code. That relaxed each cell's atoms again at its volume, to 0.003 eV/Å, and found its force constants by perturbation theory, at 300 eV and Γ. They were interpolated to 4×4×4 wavevectors, with the long-ranged forces of the Born charges. A mode's diffusivity sums its couplings to the others by the heat flux, and we gave that sum's delta function a Gaussian's standard deviation of 0.41 to 0.42 meV, which is four spacings of the lower half of the modes. The modes have Bose–Einstein statistics, and the structure is frozen at every temperature. Anharmonicity, the long free paths of sound waves, any electrons' heat and a film's interfaces are left out.", "known_error": "It usually reads low, and it failed its check on changes. For about 35 chalcogenide glasses and films at room temperature, it gave a median of about 0.75 of the measured value, and 0.6 to 1.15 for eight in ten. Most bulk selenides read about 0.7, as did Ge₂Sb₂Te₅, the best-measured film, while one laboratory's films and two Te-rich glasses mostly read high. It followed the changes among bulk Ge–Ga–Se glasses, but among like tellurides it did worse than assuming none. Other temperatures are unchecked, and many such glasses soften or crystallise below 600 K.", "numerical_tests": "In tests on about ten chalcogenide cells, another k-point moved the value at 300 K by up to 4%, and the recommended 500 eV by about 1% at most. Leaving out the Born charges' forces lowered it by 2 to 6%. VASP's force constants, with our own sum, gave 7% more in one cell. Twice the atoms moved GeSe₂'s by −1 ± 3%.", "at_300_k_w_per_m_k": 0.195, "its_standard_error_over_the_cells": 0.002, "by_cell_at_300_k_w_per_m_k": {"1": 0.19, "2": 0.203, "3": 0.191, "4": 0.193, "5": 0.193, "6": 0.198}, "thermal_diffusivity_at_300_k_mm2_per_s": 0.134, "by_temperature_w_per_m_k": {"100 K": 0.172, "150 K": 0.185, "200 K": 0.19, "250 K": 0.193, "300 K": 0.195, "400 K": 0.196, "500 K": 0.197, "600 K": 0.197}}, "minimum_thermal_conductivity": {"method": "Cahill and Pohl's formula, for comparison, with the speeds of sound from Voigt's averages of VASP's r²SCAN+rVV10 elastic constants. For those a learned potential proposed how the ions follow a strain.", "known_error": "It reads high. For about 35 chalcogenides, the value at 300 K was a median 1.3 times the measured one, and 1.1 to 2.1 for eight in ten. Such cells' Young's moduli average about 14% under the measured ones, so the speeds are probably a little low.", "longitudinal_and_transverse_speeds_km_per_s": [2.66, 1.5], "at_300_k_w_per_m_k": 0.34, "at_high_temperature_w_per_m_k": 0.35}, "thermodynamics": {"method": "Our harmonic sums over the same r²SCAN+rVV10 modes of our DFT code, at constant volume.", "known_error": "They weren't checked against measurements. They leave out anharmonicity, expansion, the glass transition and the configurational entropy.", "heat_capacity_j_per_g_k": {"100 K": 0.228, "150 K": 0.273, "200 K": 0.294, "250 K": 0.305, "300 K": 0.312, "400 K": 0.319, "500 K": 0.322, "600 K": 0.324}, "vibrational_entropy_at_300_k_j_per_k_and_mole_of_atoms": 40.1, "zero_point_energy_mev_per_atom": 26.7}, "vibrations": {"method": "Our sums over the same harmonic r²SCAN+rVV10 modes and Allen–Feldman diffusivities of our DFT code, with the cells pooled. A participation ratio is 1 where all atoms share a mode's energy equally.", "known_error": "They weren't checked against measurements. In four cells of various glasses, VASP's wavenumbers agreed within about 5 cm⁻¹ (root mean square). So small a cell describes the lowest band poorly, and overstates a localised mode's participation ratio.", "columns": ["per cent of the modes", "their mean diffusivity in mm²/s", "per cent of the conductivity at 300 K", "their mean participation ratio at Γ", "per cent of the infrared intensity at Γ, by the Born charges of every cell"], "by_wavenumber_per_cm": {"0 to 20": [1.4, 0.678, 7.4, 0.37, 0.2], "20 to 40": [6.5, 0.355, 18.1, 0.47, 1.6], "40 to 60": [9.6, 0.26, 19.5, 0.48, 2.6], "60 to 80": [11.2, 0.2, 17.4, 0.49, 4.1], "80 to 100": [11.1, 0.152, 13.0, 0.48, 5.8], "100 to 120": [8.6, 0.117, 7.7, 0.43, 5.8], "120 to 140": [5.7, 0.081, 3.5, 0.31, 6.5], "140 to 160": [5.0, 0.063, 2.4, 0.22, 9.6], "160 to 180": [5.6, 0.056, 2.3, 0.2, 9.4], "180 to 200": [7.0, 0.05, 2.6, 0.24, 10.8], "200 to 220": [6.4, 0.041, 1.9, 0.19, 9.9], "220 to 240": [4.8, 0.032, 1.1, 0.15, 9.5], "240 to 260": [5.1, 0.03, 1.1, 0.14, 8.0], "260 to 280": [5.8, 0.032, 1.3, 0.15, 8.7], "280 to 300": [4.2, 0.018, 0.5, 0.09, 5.0], "300 to 320": [2.1, 0.012, 0.2, 0.06, 2.5]}}, "dielectric_response": {"method": "Perturbation theory in r²SCAN+rVV10 by our DFT code, on one shifted k-point, with the ions' part from the harmonic modes at Γ. One soft mode can dominate that part in a cell, so these are medians over every cell.", "known_error": "These weren't checked against measurements, and defect levels in a quenched cell's gap can inflate them. In 99 chalcogenide cells the electronic constant was a median 6% above that of a method in VASP, and the static one 9%. In cells 1, 2, 3, 4 and 6, the program warned that the k-points may be too few for this response.", "electronic_dielectric_constant": 10.2, "static_dielectric_constant": 20.1, "mean_born_charges_e": {"Ge": 2.2, "Se": -1.87}}, "run_times": ["r²SCAN+rVV10 relaxation, perturbation theory with a field and Allen–Feldman sums in our DFT code, 6 runs (100 atoms): 954 to 1,052 s each on 16 vCPUs (AMD EPYC)."]}